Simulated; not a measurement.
{"material": "amorphous Al₀.₇Ta₀.₃O₁.₃₁N₀.₃₃ on GaN", "family": "amorphous insulators on GaN and silicon carbide", "design": {"channel": "GaN", "host": "Al", "guest": "Ta", "share": 0.3, "nitrogen": 0.2}, "what": "one periodic stack of amorphous Al₀.₇Ta₀.₃O₁.₃₁N₀.₃₃ and GaN(0001), with two interfaces", "formula": "Al33Ga120Ta14H18N137O68", "method": "Quenched from the melt with the learned potential PET-MAD, and partly relaxed in r²SCAN with the channel's inner planes held. The barriers use this stack's line-up, HSE06 edges for the channel, and dielectric-dependent PBE0 edges for the vibrating glass. The channel is two mirrored halves, whose backs are capped with hydrogen and face each other across a gap.", "check_against_measurements": {"summary": "Barriers for holes were compared with 18 photoemission values from three groups, mostly of simple oxides on GaN. A change of insulator within one group's values was 0.63 eV off, against 1.03 eV for predicting no change, but among the metal oxides alone it was hardly better than predicting no change. Barriers for electrons failed the same check (1.6 eV off, no better than no change), and oxynitrides, the interface's own dipole and the other properties are unchecked.", "properties": {"barrier for holes": {"bar": "missed, with an error in a change of 0.63 eV, where 0.5 was allowed and predicting no change gives 1.03", "least_change_taken_as_resolved": "0.65 eV"}}, "failed": {"barrier for electrons": "an error in a change of 1.63 eV, against a bar of 0.50 and 1.60 for predicting no change"}}, "known_limit": "Against 12 measured cases on GaN and SiC, ten of this method's conduction edges were within about 0.8 eV, as often high as low. MgO's was about 3 eV too low, and that of an oxide of Al and Ti 1.5 eV too high. So a change in the barrier for electrons between insulators was no better than predicting none.", "caveats": ["By our own rule, a cell is partly crystallised if its cations' strongest Bragg peak is over half a perfect crystal's. Glassy ones have 0.15 to 0.4 of it, and some lie between.", "The hybrid's gaps of these glasses can miss those of real films by about 2 eV either way. Silica's is 9.9 eV against a measured 8.9 (Afanas'ev and Stesmans, 2000), and MgO's barriers on GaN are 2.3 eV for holes and 0.1 for electrons, against a measured 1.2 and 2.8 (Supardan and colleagues, 2019)."], "against_photoemission": "This very pair wasn't compared. In the check's Al₂O₃ on GaN, the insulator's conduction edge over the channel's valence edge is 0.13 eV above the median of 3 series of measurements (whose values span 0.8 eV), and the barrier for holes is within 0.1 eV of the median of 2 series of measurements (whose values span 0.8 eV). Nitrogen moves the valence edge, and this design may miss by another amount.", "quench_ps": 13.8, "partly_crystallised": false, "strongest_bragg_peak_of_the_cations": 0.19, "barriers_ev": {"electrons": 1.995, "holes": 0.278}, "r2scan_gap_at_one_k_point_ev": 1.069, "largest_force_left_ev_angstrom": 0.133, "structure_from_learned_potential": {"lattice_angstrom": [[9.567, 5.524, 0.0], [-9.567, 5.524, 0.0], [0.0, 0.0, 47.028]], "sites_fractional": [["Ga", 0.0022, 0.5061, 0.5935], ["Ga", 0.1642, 0.8366, 0.5987], ["Ga", 0.9981, 0.0013, 0.599], ["Ga", 0.1637, 0.3372, 0.5946], ["Ga", 0.3311, 0.6707, 0.5968], ["Ga", 0.3322, 0.1704, 0.5943], ["Ga", 0.4981, 0.5012, 0.5954], ["Ga", 0.6556, 0.8337, 0.6], ["Ga", 0.4919, 0.0008, 0.5958], ["Ga", 0.6665, 0.3391, 0.5956], ["Ga", 0.8303, 0.6738, 0.5948], ["Ga", 0.8266, 0.1649, 0.5961], ["N", 0.1665, 0.6731, 0.5827], ["N", 0.3262, 0.0005, 0.5823], ["N", 0.1616, 0.1676, 0.583], ["N", 0.3317, 0.505, 0.5826], ["N", 0.4947, 0.8362, 0.5825], ["N", 0.5002, 0.3342, 0.5814], ["N", 0.6623, 0.6723, 0.5829], ["N", 0.8292, 0.9985, 0.5851], ["N", 0.6609, 0.1684, 0.5832], ["N", 0.8336, 0.5059, 0.5822], ["N", 1.0, 0.8376, 0.5834], ["N", 0.9948, 0.3335, 0.5825], ["Ga", 0.1679, 0.6688, 0.5412], ["Ga", 0.3321, 0.9994, 0.5412], ["Ga", 0.1652, 0.1658, 0.5414], ["Ga", 0.3337, 0.5014, 0.5412], ["Ga", 0.4999, 0.8336, 0.5415], ["Ga", 0.5003, 0.3334, 0.5405], ["Ga", 0.6659, 0.6682, 0.5415], ["Ga", 0.8326, 0.9987, 0.5425], ["Ga", 0.6655, 0.1667, 0.5413], ["Ga", 0.8331, 0.5009, 0.5408], ["Ga", 0.001, 0.8345, 0.5417], ["Ga", 0.9992, 0.3328, 0.5409], ["N", 0.0, 0.5, 0.5278], ["N", 0.1667, 0.8333, 0.5278], ["N", 0.0, 0.0, 0.5278], ["N", 0.1667, 0.3333, 0.5278], ["N", 0.3333, 0.6667, 0.5278], ["N", 0.3333, 0.1667, 0.5278], ["N", 0.5, 0.5, 0.5278], ["N", 0.6667, 0.8333, 0.5278], ["N", 0.5, 0.0, 0.5278], ["N", 0.6667, 0.3333, 0.5278], ["N", 0.8333, 0.6667, 0.5278], ["N", 0.8333, 0.1667, 0.5278], ["Ga", 0.0, 0.5, 0.4862], ["Ga", 0.1667, 0.8333, 0.4862], ["Ga", 0.0, 0.0, 0.4862], ["Ga", 0.1667, 0.3333, 0.4862], ["Ga", 0.3333, 0.6667, 0.4862], ["Ga", 0.3333, 0.1667, 0.4862], ["Ga", 0.5, 0.5, 0.4862], ["Ga", 0.6667, 0.8333, 0.4862], ["Ga", 0.5, 0.0, 0.4862], ["Ga", 0.6667, 0.3333, 0.4862], ["Ga", 0.8333, 0.6667, 0.4862], ["Ga", 0.8333, 0.1667, 0.4862], ["N", 0.1667, 0.6667, 0.4726], ["N", 0.3333, 1.0, 0.4726], ["N", 0.1667, 0.1667, 0.4726], ["N", 0.3333, 0.5, 0.4726], ["N", 0.5, 0.8333, 0.4726], ["N", 0.5, 0.3333, 0.4726], ["N", 0.6667, 0.6667, 0.4726], ["N", 0.8333, 1.0, 0.4726], ["N", 0.6667, 0.1667, 0.4726], ["N", 0.8333, 0.5, 0.4726], ["N", 0.0, 0.8333, 0.4726], ["N", 1.0, 0.3333, 0.4726], ["Ga", 0.1667, 0.6667, 0.4309], ["Ga", 0.3333, 1.0, 0.4309], ["Ga", 0.1667, 0.1667, 0.4309], ["Ga", 0.3333, 0.5, 0.4309], ["Ga", 0.5, 0.8333, 0.4309], ["Ga", 0.5, 0.3333, 0.4309], ["Ga", 0.6667, 0.6667, 0.4309], ["Ga", 0.8333, 1.0, 0.4309], ["Ga", 0.6667, 0.1667, 0.4309], ["Ga", 0.8333, 0.5, 0.4309], ["Ga", 0.0, 0.8333, 0.4309], ["Ga", 1.0, 0.3333, 0.4309], ["N", 0.0, 0.5, 0.4173], ["N", 0.1667, 0.8333, 0.4173], ["N", 0.0, 0.0, 0.4173], ["N", 0.1667, 0.3333, 0.4173], ["N", 0.3333, 0.6667, 0.4173], ["N", 0.3333, 0.1667, 0.4173], ["N", 0.5, 0.5, 0.4173], ["N", 0.6667, 0.8333, 0.4173], ["N", 0.5, 0.0, 0.4173], ["N", 0.6667, 0.3333, 0.4173], ["N", 0.8333, 0.6667, 0.4173], ["N", 0.8333, 0.1667, 0.4173], ["Ga", 0.0, 0.5, 0.3757], ["Ga", 0.1667, 0.8333, 0.3757], ["Ga", 0.0, 0.0, 0.3757], ["Ga", 0.1667, 0.3333, 0.3757], ["Ga", 0.3333, 0.6667, 0.3757], ["Ga", 0.3333, 0.1667, 0.3757], ["Ga", 0.5, 0.5, 0.3757], ["Ga", 0.6667, 0.8333, 0.3757], ["Ga", 0.5, 0.0, 0.3757], ["Ga", 0.6667, 0.3333, 0.3757], ["Ga", 0.8333, 0.6667, 0.3757], ["Ga", 0.8333, 0.1667, 0.3757], ["N", 0.1667, 0.6667, 0.3621], ["N", 0.3333, 1.0, 0.3621], ["N", 0.1667, 0.1667, 0.3621], ["N", 0.3333, 0.5, 0.3621], ["N", 0.5, 0.8333, 0.3621], ["N", 0.5, 0.3333, 0.3621], ["N", 0.6667, 0.6667, 0.3621], ["N", 0.8333, 1.0, 0.3621], ["N", 0.6667, 0.1667, 0.3621], ["N", 0.8333, 0.5, 0.3621], ["N", 0.0, 0.8333, 0.3621], ["N", 1.0, 0.3333, 0.3621], ["H", 0.3333, 1.0, 0.3404], ["H", 0.1667, 0.1667, 0.3404], ["H", 0.3333, 0.5, 0.3404], ["H", 0.5, 0.8333, 0.3404], ["H", 0.6667, 0.6667, 0.3404], ["H", 0.6667, 0.1667, 0.3404], ["H", 0.8333, 0.5, 0.3404], ["H", 0.0, 0.8333, 0.3404], ["H", 1.0, 0.3333, 0.3404], ["Ga", 0.9986, 0.4979, 0.0002], ["Ga", 0.1691, 0.8351, 0.0005], ["Ga", 0.9982, 0.9978, 0.0037], ["Ga", 0.1688, 0.3316, 0.0014], ["Ga", 0.3338, 0.6643, 0.9982], ["Ga", 0.3343, 0.1653, 0.0025], ["Ga", 0.5005, 0.4977, 0.9992], ["Ga", 0.6666, 0.8335, 0.9993], ["Ga", 0.5025, 0.0018, 0.9993], ["Ga", 0.6684, 0.3344, 0.9969], ["Ga", 0.8369, 0.6661, 0.9997], ["Ga", 0.8315, 0.1628, 0.0011], ["N", 0.1664, 0.6658, 0.0123], ["N", 0.3355, 0.9999, 0.0142], ["N", 0.1683, 0.1658, 0.0149], ["N", 0.3354, 0.4981, 0.0138], ["N", 0.4983, 0.832, 0.0131], ["N", 0.5015, 0.3324, 0.0129], ["N", 0.6671, 0.6655, 0.0121], ["N", 0.8317, 0.9976, 0.0148], ["N", 0.6677, 0.1697, 0.0133], ["N", 0.8329, 0.4972, 0.014], ["N", 0.0024, 0.833, 0.0148], ["N", 0.0015, 0.3322, 0.0136], ["Ga", 0.1669, 0.6664, 0.0546], ["Ga", 0.334, 0.9997, 0.0556], ["Ga", 0.1672, 0.167, 0.0562], ["Ga", 0.3341, 0.5003, 0.0551], ["Ga", 0.4996, 0.8331, 0.0546], ["Ga", 0.5015, 0.3341, 0.0549], ["Ga", 0.6669, 0.6668, 0.0545], ["Ga", 0.8323, 0.9994, 0.0559], ["Ga", 0.6665, 0.1678, 0.0547], ["Ga", 0.8329, 0.4991, 0.0549], ["Ga", 0.0003, 0.8325, 0.0558], ["Ga", 0.0, 0.3334, 0.0553], ["N", 0.0, 0.5, 0.0688], ["N", 0.1667, 0.8333, 0.0688], ["N", 0.0, 0.0, 0.0688], ["N", 0.1667, 0.3333, 0.0688], ["N", 0.3333, 0.6667, 0.0688], ["N", 0.3333, 0.1667, 0.0688], ["N", 0.5, 0.5, 0.0688], ["N", 0.6667, 0.8333, 0.0688], ["N", 0.5, 0.0, 0.0688], ["N", 0.6667, 0.3333, 0.0688], ["N", 0.8333, 0.6667, 0.0688], ["N", 0.8333, 0.1667, 0.0688], ["Ga", 0.0, 0.5, 0.1105], ["Ga", 0.1667, 0.8333, 0.1105], ["Ga", 0.0, 0.0, 0.1105], ["Ga", 0.1667, 0.3333, 0.1105], ["Ga", 0.3333, 0.6667, 0.1105], ["Ga", 0.3333, 0.1667, 0.1105], ["Ga", 0.5, 0.5, 0.1105], ["Ga", 0.6667, 0.8333, 0.1105], ["Ga", 0.5, 0.0, 0.1105], ["Ga", 0.6667, 0.3333, 0.1105], ["Ga", 0.8333, 0.6667, 0.1105], ["Ga", 0.8333, 0.1667, 0.1105], ["N", 0.1667, 0.6667, 0.1241], ["N", 0.3333, 1.0, 0.1241], ["N", 0.1667, 0.1667, 0.1241], ["N", 0.3333, 0.5, 0.1241], ["N", 0.5, 0.8333, 0.1241], ["N", 0.5, 0.3333, 0.1241], ["N", 0.6667, 0.6667, 0.1241], ["N", 0.8333, 1.0, 0.1241], ["N", 0.6667, 0.1667, 0.1241], ["N", 0.8333, 0.5, 0.1241], ["N", 0.0, 0.8333, 0.1241], ["N", 1.0, 0.3333, 0.1241], ["Ga", 0.1667, 0.6667, 0.1657], ["Ga", 0.3333, 1.0, 0.1657], ["Ga", 0.1667, 0.1667, 0.1657], ["Ga", 0.3333, 0.5, 0.1657], ["Ga", 0.5, 0.8333, 0.1657], ["Ga", 0.5, 0.3333, 0.1657], ["Ga", 0.6667, 0.6667, 0.1657], ["Ga", 0.8333, 1.0, 0.1657], ["Ga", 0.6667, 0.1667, 0.1657], ["Ga", 0.8333, 0.5, 0.1657], ["Ga", 0.0, 0.8333, 0.1657], ["Ga", 1.0, 0.3333, 0.1657], ["N", 0.0, 0.5, 0.1793], ["N", 0.1667, 0.8333, 0.1793], ["N", 0.0, 0.0, 0.1793], ["N", 0.1667, 0.3333, 0.1793], ["N", 0.3333, 0.6667, 0.1793], ["N", 0.3333, 0.1667, 0.1793], ["N", 0.5, 0.5, 0.1793], ["N", 0.6667, 0.8333, 0.1793], ["N", 0.5, 0.0, 0.1793], ["N", 0.6667, 0.3333, 0.1793], ["N", 0.8333, 0.6667, 0.1793], ["N", 0.8333, 0.1667, 0.1793], ["Ga", 0.0, 0.5, 0.2209], ["Ga", 0.1667, 0.8333, 0.2209], ["Ga", 0.0, 0.0, 0.2209], ["Ga", 0.1667, 0.3333, 0.2209], ["Ga", 0.3333, 0.6667, 0.2209], ["Ga", 0.3333, 0.1667, 0.2209], ["Ga", 0.5, 0.5, 0.2209], ["Ga", 0.6667, 0.8333, 0.2209], ["Ga", 0.5, 0.0, 0.2209], ["Ga", 0.6667, 0.3333, 0.2209], ["Ga", 0.8333, 0.6667, 0.2209], ["Ga", 0.8333, 0.1667, 0.2209], ["N", 0.1667, 0.6667, 0.2345], ["N", 0.3333, 1.0, 0.2345], ["N", 0.1667, 0.1667, 0.2345], ["N", 0.3333, 0.5, 0.2345], ["N", 0.5, 0.8333, 0.2345], ["N", 0.5, 0.3333, 0.2345], ["N", 0.6667, 0.6667, 0.2345], ["N", 0.8333, 1.0, 0.2345], ["N", 0.6667, 0.1667, 0.2345], ["N", 0.8333, 0.5, 0.2345], ["N", 0.0, 0.8333, 0.2345], ["N", 1.0, 0.3333, 0.2345], ["H", 0.3333, 1.0, 0.2562], ["H", 0.1667, 0.1667, 0.2562], ["H", 0.3333, 0.5, 0.2562], ["H", 0.5, 0.8333, 0.2562], ["H", 0.6667, 0.6667, 0.2562], ["H", 0.6667, 0.1667, 0.2562], ["H", 0.8333, 0.5, 0.2562], ["H", 0.0, 0.8333, 0.2562], ["H", 1.0, 0.3333, 0.2562], ["O", 0.9637, 0.6541, 0.6739], ["O", 0.5224, 0.4732, 0.8611], ["O", 0.8756, 0.8655, 0.7628], ["Ta", 0.1616, 0.4544, 0.764], ["O", 0.0254, 0.7563, 0.8146], ["Al", 0.5623, 0.4139, 0.9357], ["O", 0.7103, 0.5363, 0.912], ["O", 0.07, 0.9578, 0.9181], ["Ta", 0.047, 0.206, 0.8262], ["O", 0.7296, 0.0415, 0.7629], ["Al", 0.6189, 0.0968, 0.7534], ["O", 0.4729, 0.4735, 0.9586], ["N", 0.4648, 0.3186, 0.7267], ["O", 0.3484, 0.4771, 0.909], ["O", 0.1914, 0.201, 0.9034], ["O", 0.8729, 0.4227, 0.9007], ["O", 0.0005, 0.9769, 0.6382], ["Ta", 0.1588, 0.148, 0.943], ["N", 0.1828, 0.3702, 0.8547], ["Al", 0.9796, 0.809, 0.6545], ["Ta", 0.152, 0.6648, 0.6602], ["Ta", 0.1561, 0.0185, 0.8798], ["Al", 0.5375, 0.7872, 0.881], ["Al", 0.8408, 0.594, 0.7021], ["O", 0.5549, 0.6316, 0.7293], ["O", 0.3191, 0.9975, 0.8135], ["O", 0.5141, 0.8609, 0.9116], ["Ta", 0.6368, 0.9858, 0.9389], ["Al", 0.8105, 0.931, 0.8457], ["Al", 0.4459, 0.376, 0.7644], ["O", 0.8144, 0.1934, 0.6345], ["Ta", 0.9752, 0.5557, 0.8127], ["O", 0.602, 0.0062, 0.6783], ["O", 0.62, 0.7532, 0.7763], ["N", 0.5032, 0.4668, 0.6339], ["Ta", 0.8507, 0.5147, 0.939], ["O", 0.0155, 0.004, 0.9643], ["N", 0.3244, 0.1792, 0.8603], ["O", 0.3798, 0.4565, 0.685], ["O", 0.3174, 0.1508, 0.9598], ["O", 0.6501, 0.2536, 0.7709], ["Al", 0.4808, 0.8602, 0.6542], ["N", 0.1576, 0.8402, 0.6409], ["O", 0.3378, 0.0322, 0.9078], ["O", 0.5905, 0.1627, 0.8687], ["N", 0.5056, 0.0217, 0.9593], ["O", 0.2018, 0.6734, 0.8251], ["Al", 0.9591, 0.4087, 0.7097], ["Al", 0.3272, 0.4906, 0.9458], ["O", 0.8191, 0.6823, 0.6347], ["O", 0.0156, 0.5062, 0.6341], ["Ta", 0.022, 0.8947, 0.7323], ["O", 0.0515, 0.3616, 0.7332], ["O", 0.6693, 0.518, 0.6853], ["Al", 0.7728, 0.9317, 0.779], ["N", 0.4494, 0.9566, 0.7365], ["O", 0.9743, 0.4559, 0.9596], ["O", 0.716, 0.3877, 0.6353], ["Al", 0.4556, 0.642, 0.7584], ["O", 0.8267, 0.7096, 0.7234], ["O", 0.6103, 0.8412, 0.6367], ["Ta", 0.9838, 0.3716, 0.8808], ["Al", 0.6431, 0.3794, 0.7928], ["N", 0.3342, 0.4516, 0.7689], ["Al", 0.7147, 0.6817, 0.7532], ["N", 0.6794, 0.3787, 0.9575], ["O", 0.8602, 0.0207, 0.8127], ["O", 0.3119, 0.6885, 0.6364], ["O", 0.448, 0.9843, 0.6347], ["O", 0.0334, 0.3116, 0.9129], ["O", 0.6656, 0.935, 0.8604], ["Al", 0.7827, 0.1198, 0.6708], ["O", 0.7461, 0.1113, 0.9097], ["O", 0.0219, 0.6901, 0.919], ["O", 0.3304, 0.7975, 0.6829], ["Al", 0.6755, 0.5201, 0.6479], ["Ta", 0.3279, 0.3439, 0.653], ["Al", 0.9861, 0.3064, 0.9484], ["Al", 0.6574, 0.3514, 0.7378], ["O", 0.9029, 0.0853, 0.6833], ["N", 0.1285, 0.8023, 0.7357], ["O", 0.3326, 0.1689, 0.634], ["O", 0.0079, 0.9005, 0.6884], ["O", 0.0288, 0.5206, 0.7787], ["N", 0.1481, 0.8504, 0.8642], ["Ta", 0.3318, 0.3634, 0.8782], ["Al", 0.4594, 0.1728, 0.8857], ["O", 0.3215, 0.6276, 0.9608], ["O", 0.6536, 0.7282, 0.8923], ["O", 0.8394, 0.4612, 0.7225], ["N", 0.6489, 0.4939, 0.7638], ["O", 0.7816, 0.4735, 0.8154], ["Ta", 0.696, 0.6082, 0.875], ["Al", 0.8552, 0.3627, 0.6467], ["O", 0.8833, 0.1956, 0.8588], ["O", 0.0582, 0.3148, 0.7963], ["O", 0.8558, 0.3057, 0.681], ["O", 0.1847, 0.3474, 0.6337], ["Al", 0.0289, 0.8187, 0.9428], ["N", 0.2941, 0.6524, 0.7513], ["Al", 0.2117, 0.8383, 0.8274], ["O", 0.6485, 0.1995, 0.7202], ["Al", 0.5133, 0.0575, 0.7027], ["O", 0.9835, 0.4413, 0.84], ["O", 0.1744, 0.1637, 0.8126], ["O", 0.4107, 0.6676, 0.8597], ["Al", 0.0324, 0.0585, 0.6734], ["O", 0.8362, 0.1604, 0.9617], ["O", 0.6766, 0.8684, 0.961], ["Al", 0.3054, 0.1668, 0.7108], ["Al", 0.9599, 0.8039, 0.8449], ["Ta", 0.2865, 0.7884, 0.7267], ["O", 0.4678, 0.3108, 0.9069], ["O", 0.191, 0.8728, 0.9608], ["Al", 0.2389, 0.5757, 0.851], ["O", 0.377, 0.0772, 0.6867], ["N", 0.9958, 0.9899, 0.8576], ["O", 0.1351, 0.5765, 0.8807], ["O", 0.7741, 0.7534, 0.8424], ["Al", 0.3197, 0.0177, 0.651], ["Al", 0.7051, 0.1028, 0.8736], ["Al", 0.3482, 0.0069, 0.9443], ["O", 0.2124, 0.1829, 0.6796], ["N", 0.8831, 0.6748, 0.9616], ["Al", 0.0574, 0.6829, 0.8841], ["O", 0.1076, 0.5515, 0.6924], ["Al", 0.3296, 0.1557, 0.8198], ["Al", 0.5179, 0.4881, 0.7075], ["N", 0.1598, 0.0783, 0.7344], ["O", 0.8927, 0.6437, 0.8667], ["O", 0.4569, 0.294, 0.7984], ["N", 0.1603, 0.3136, 0.9593]]}, "structure_after_r2scan": {"lattice_angstrom": [[9.567, 5.524, 0.0], [-9.567, 5.524, 0.0], [0.0, 0.0, 47.028]], "sites_fractional": [["Ga", 0.0033, 0.5053, 0.5939], ["Ga", 0.1651, 0.8355, 0.599], ["Ga", 0.9993, 0.0001, 0.5995], ["Ga", 0.1653, 0.3366, 0.5951], ["Ga", 0.3321, 0.6702, 0.597], ["Ga", 0.3339, 0.1697, 0.5946], ["Ga", 0.4992, 0.5002, 0.5961], ["Ga", 0.6569, 0.8332, 0.5999], ["Ga", 0.4931, 0.9999, 0.596], ["Ga", 0.6677, 0.338, 0.5959], ["Ga", 0.8314, 0.673, 0.5953], ["Ga", 0.8279, 0.1639, 0.5963], ["N", 0.1672, 0.6721, 0.5827], ["N", 0.3273, 0.9998, 0.5825], ["N", 0.1631, 0.1671, 0.5834], ["N", 0.333, 0.5043, 0.5829], ["N", 0.4955, 0.8356, 0.5825], ["N", 0.5016, 0.3335, 0.5815], ["N", 0.6634, 0.6712, 0.5832], ["N", 0.8309, 0.998, 0.5851], ["N", 0.6624, 0.1677, 0.5834], ["N", 0.8348, 0.5053, 0.5824], ["N", 0.0007, 0.8368, 0.5835], ["N", 0.9964, 0.3329, 0.5828], ["Ga", 0.1678, 0.6687, 0.5414], ["Ga", 0.3322, 0.9993, 0.5414], ["Ga", 0.1654, 0.1658, 0.5417], ["Ga", 0.3338, 0.5014, 0.5414], ["Ga", 0.4998, 0.8335, 0.5416], ["Ga", 0.5004, 0.3333, 0.5408], ["Ga", 0.6659, 0.668, 0.5418], ["Ga", 0.8329, 0.9987, 0.5427], ["Ga", 0.6655, 0.1666, 0.5416], ["Ga", 0.8333, 0.5009, 0.541], ["Ga", 0.001, 0.8344, 0.542], ["Ga", 0.9994, 0.3328, 0.5411], ["N", 0.0, 0.5, 0.5278], ["N", 0.1667, 0.8333, 0.5278], ["N", 0.0, 0.0, 0.5278], ["N", 0.1667, 0.3333, 0.5278], ["N", 0.3333, 0.6667, 0.5278], ["N", 0.3333, 0.1667, 0.5278], ["N", 0.5, 0.5, 0.5278], ["N", 0.6667, 0.8333, 0.5278], ["N", 0.5, 0.0, 0.5278], ["N", 0.6667, 0.3333, 0.5278], ["N", 0.8333, 0.6667, 0.5278], ["N", 0.8333, 0.1667, 0.5278], ["Ga", 0.0, 0.5, 0.4862], ["Ga", 0.1667, 0.8333, 0.4862], ["Ga", 0.0, 0.0, 0.4862], ["Ga", 0.1667, 0.3333, 0.4862], ["Ga", 0.3333, 0.6667, 0.4862], ["Ga", 0.3333, 0.1667, 0.4862], ["Ga", 0.5, 0.5, 0.4862], ["Ga", 0.6667, 0.8333, 0.4862], ["Ga", 0.5, 0.0, 0.4862], ["Ga", 0.6667, 0.3333, 0.4862], ["Ga", 0.8333, 0.6667, 0.4862], ["Ga", 0.8333, 0.1667, 0.4862], ["N", 0.1667, 0.6667, 0.4726], ["N", 0.3333, 1.0, 0.4726], ["N", 0.1667, 0.1667, 0.4726], ["N", 0.3333, 0.5, 0.4726], ["N", 0.5, 0.8333, 0.4726], ["N", 0.5, 0.3333, 0.4726], ["N", 0.6667, 0.6667, 0.4726], ["N", 0.8333, 1.0, 0.4726], ["N", 0.6667, 0.1667, 0.4726], ["N", 0.8333, 0.5, 0.4726], ["N", 0.0, 0.8333, 0.4726], ["N", 1.0, 0.3333, 0.4726], ["Ga", 0.1667, 0.6667, 0.4309], ["Ga", 0.3333, 1.0, 0.4309], ["Ga", 0.1667, 0.1667, 0.4309], ["Ga", 0.3333, 0.5, 0.4309], ["Ga", 0.5, 0.8333, 0.4309], ["Ga", 0.5, 0.3333, 0.4309], ["Ga", 0.6667, 0.6667, 0.4309], ["Ga", 0.8333, 1.0, 0.4309], ["Ga", 0.6667, 0.1667, 0.4309], ["Ga", 0.8333, 0.5, 0.4309], ["Ga", 0.0, 0.8333, 0.4309], ["Ga", 1.0, 0.3333, 0.4309], ["N", 0.0, 0.5, 0.4173], ["N", 0.1667, 0.8333, 0.4173], ["N", 0.0, 0.0, 0.4173], ["N", 0.1667, 0.3333, 0.4173], ["N", 0.3333, 0.6667, 0.4173], ["N", 0.3333, 0.1667, 0.4173], ["N", 0.5, 0.5, 0.4173], ["N", 0.6667, 0.8333, 0.4173], ["N", 0.5, 0.0, 0.4173], ["N", 0.6667, 0.3333, 0.4173], ["N", 0.8333, 0.6667, 0.4173], ["N", 0.8333, 0.1667, 0.4173], ["Ga", 0.0, 0.5, 0.3757], ["Ga", 0.1667, 0.8333, 0.3757], ["Ga", 0.0, 0.0, 0.3757], ["Ga", 0.1667, 0.3333, 0.3757], ["Ga", 0.3333, 0.6667, 0.3757], ["Ga", 0.3333, 0.1667, 0.3757], ["Ga", 0.5, 0.5, 0.3757], ["Ga", 0.6667, 0.8333, 0.3757], ["Ga", 0.5, 0.0, 0.3757], ["Ga", 0.6667, 0.3333, 0.3757], ["Ga", 0.8333, 0.6667, 0.3757], ["Ga", 0.8333, 0.1667, 0.3757], ["N", 0.1667, 0.6667, 0.3621], ["N", 0.3333, 1.0, 0.3621], ["N", 0.1667, 0.1667, 0.3621], ["N", 0.3333, 0.5, 0.3621], ["N", 0.5, 0.8333, 0.3621], ["N", 0.5, 0.3333, 0.3621], ["N", 0.6667, 0.6667, 0.3621], ["N", 0.8333, 1.0, 0.3621], ["N", 0.6667, 0.1667, 0.3621], ["N", 0.8333, 0.5, 0.3621], ["N", 0.0, 0.8333, 0.3621], ["N", 1.0, 0.3333, 0.3621], ["H", 0.3333, 1.0, 0.3404], ["H", 0.1667, 0.1667, 0.3404], ["H", 0.3333, 0.5, 0.3404], ["H", 0.5, 0.8333, 0.3404], ["H", 0.6667, 0.6667, 0.3404], ["H", 0.6667, 0.1667, 0.3404], ["H", 0.8333, 0.5, 0.3404], ["H", 0.0, 0.8333, 0.3404], ["H", 1.0, 0.3333, 0.3404], ["Ga", 1.0, 0.4963, 0.0002], ["Ga", 0.1705, 0.8344, 0.0005], ["Ga", 0.9993, 0.9968, 0.0034], ["Ga", 0.1703, 0.3306, 0.0012], ["Ga", 0.3353, 0.6629, 0.9981], ["Ga", 0.3355, 0.1644, 0.0022], ["Ga", 0.5021, 0.4968, 0.9991], ["Ga", 0.6679, 0.8328, 0.9996], ["Ga", 0.5043, 0.0007, 0.9992], ["Ga", 0.6706, 0.3343, 0.997], ["Ga", 0.8392, 0.6658, 0.9996], ["Ga", 0.8328, 0.1621, 0.0011], ["N", 0.1679, 0.6649, 0.0122], ["N", 0.3373, 0.9996, 0.0141], ["N", 0.1696, 0.1647, 0.0148], ["N", 0.3371, 0.4971, 0.0138], ["N", 0.4995, 0.8309, 0.0131], ["N", 0.5028, 0.3315, 0.0129], ["N", 0.6687, 0.6646, 0.0121], ["N", 0.8334, 0.9971, 0.0149], ["N", 0.6692, 0.169, 0.0133], ["N", 0.8351, 0.4969, 0.014], ["N", 0.0043, 0.8328, 0.0148], ["N", 0.003, 0.3312, 0.0138], ["Ga", 0.1669, 0.6662, 0.0545], ["Ga", 0.3342, 0.9997, 0.0554], ["Ga", 0.1673, 0.1669, 0.056], ["Ga", 0.3343, 0.5002, 0.055], ["Ga", 0.4996, 0.833, 0.0545], ["Ga", 0.5015, 0.3338, 0.0548], ["Ga", 0.667, 0.6666, 0.0544], ["Ga", 0.8326, 0.9995, 0.0558], ["Ga", 0.6666, 0.1677, 0.0547], ["Ga", 0.8331, 0.4991, 0.0549], ["Ga", 0.0004, 0.8325, 0.0557], ["Ga", 0.0002, 0.3332, 0.0553], ["N", 0.0, 0.5, 0.0688], ["N", 0.1667, 0.8333, 0.0688], ["N", 0.0, 0.0, 0.0688], ["N", 0.1667, 0.3333, 0.0688], ["N", 0.3333, 0.6667, 0.0688], ["N", 0.3333, 0.1667, 0.0688], ["N", 0.5, 0.5, 0.0688], ["N", 0.6667, 0.8333, 0.0688], ["N", 0.5, 0.0, 0.0688], ["N", 0.6667, 0.3333, 0.0688], ["N", 0.8333, 0.6667, 0.0688], ["N", 0.8333, 0.1667, 0.0688], ["Ga", 0.0, 0.5, 0.1105], ["Ga", 0.1667, 0.8333, 0.1105], ["Ga", 0.0, 0.0, 0.1105], ["Ga", 0.1667, 0.3333, 0.1105], ["Ga", 0.3333, 0.6667, 0.1105], ["Ga", 0.3333, 0.1667, 0.1105], ["Ga", 0.5, 0.5, 0.1105], ["Ga", 0.6667, 0.8333, 0.1105], ["Ga", 0.5, 0.0, 0.1105], ["Ga", 0.6667, 0.3333, 0.1105], ["Ga", 0.8333, 0.6667, 0.1105], ["Ga", 0.8333, 0.1667, 0.1105], ["N", 0.1667, 0.6667, 0.1241], ["N", 0.3333, 1.0, 0.1241], ["N", 0.1667, 0.1667, 0.1241], ["N", 0.3333, 0.5, 0.1241], ["N", 0.5, 0.8333, 0.1241], ["N", 0.5, 0.3333, 0.1241], ["N", 0.6667, 0.6667, 0.1241], ["N", 0.8333, 1.0, 0.1241], ["N", 0.6667, 0.1667, 0.1241], ["N", 0.8333, 0.5, 0.1241], ["N", 0.0, 0.8333, 0.1241], ["N", 1.0, 0.3333, 0.1241], ["Ga", 0.1667, 0.6667, 0.1657], ["Ga", 0.3333, 1.0, 0.1657], ["Ga", 0.1667, 0.1667, 0.1657], ["Ga", 0.3333, 0.5, 0.1657], ["Ga", 0.5, 0.8333, 0.1657], ["Ga", 0.5, 0.3333, 0.1657], ["Ga", 0.6667, 0.6667, 0.1657], ["Ga", 0.8333, 1.0, 0.1657], ["Ga", 0.6667, 0.1667, 0.1657], ["Ga", 0.8333, 0.5, 0.1657], ["Ga", 0.0, 0.8333, 0.1657], ["Ga", 1.0, 0.3333, 0.1657], ["N", 0.0, 0.5, 0.1793], ["N", 0.1667, 0.8333, 0.1793], ["N", 0.0, 0.0, 0.1793], ["N", 0.1667, 0.3333, 0.1793], ["N", 0.3333, 0.6667, 0.1793], ["N", 0.3333, 0.1667, 0.1793], ["N", 0.5, 0.5, 0.1793], ["N", 0.6667, 0.8333, 0.1793], ["N", 0.5, 0.0, 0.1793], ["N", 0.6667, 0.3333, 0.1793], ["N", 0.8333, 0.6667, 0.1793], ["N", 0.8333, 0.1667, 0.1793], ["Ga", 0.0, 0.5, 0.2209], ["Ga", 0.1667, 0.8333, 0.2209], ["Ga", 0.0, 0.0, 0.2209], ["Ga", 0.1667, 0.3333, 0.2209], ["Ga", 0.3333, 0.6667, 0.2209], ["Ga", 0.3333, 0.1667, 0.2209], ["Ga", 0.5, 0.5, 0.2209], ["Ga", 0.6667, 0.8333, 0.2209], ["Ga", 0.5, 0.0, 0.2209], ["Ga", 0.6667, 0.3333, 0.2209], ["Ga", 0.8333, 0.6667, 0.2209], ["Ga", 0.8333, 0.1667, 0.2209], ["N", 0.1667, 0.6667, 0.2345], ["N", 0.3333, 1.0, 0.2345], ["N", 0.1667, 0.1667, 0.2345], ["N", 0.3333, 0.5, 0.2345], ["N", 0.5, 0.8333, 0.2345], ["N", 0.5, 0.3333, 0.2345], ["N", 0.6667, 0.6667, 0.2345], ["N", 0.8333, 1.0, 0.2345], ["N", 0.6667, 0.1667, 0.2345], ["N", 0.8333, 0.5, 0.2345], ["N", 0.0, 0.8333, 0.2345], ["N", 1.0, 0.3333, 0.2345], ["H", 0.3333, 1.0, 0.2562], ["H", 0.1667, 0.1667, 0.2562], ["H", 0.3333, 0.5, 0.2562], ["H", 0.5, 0.8333, 0.2562], ["H", 0.6667, 0.6667, 0.2562], ["H", 0.6667, 0.1667, 0.2562], ["H", 0.8333, 0.5, 0.2562], ["H", 0.0, 0.8333, 0.2562], ["H", 1.0, 0.3333, 0.2562], ["O", 0.9679, 0.651, 0.6743], ["O", 0.5284, 0.4687, 0.8608], ["O", 0.8814, 0.8598, 0.7638], ["Ta", 0.1672, 0.4497, 0.7637], ["O", 0.0319, 0.7529, 0.8147], ["Al", 0.5674, 0.4127, 0.9354], ["O", 0.7161, 0.532, 0.9119], ["O", 0.0734, 0.9562, 0.918], ["Ta", 0.0504, 0.2007, 0.8258], ["O", 0.7338, 0.0363, 0.7634], ["Al", 0.623, 0.0922, 0.7539], ["O", 0.4769, 0.4715, 0.9587], ["N", 0.4693, 0.3134, 0.7268], ["O", 0.3537, 0.4731, 0.909], ["O", 0.1996, 0.1978, 0.9033], ["O", 0.8827, 0.4216, 0.9011], ["O", 0.0028, 0.9748, 0.6387], ["Ta", 0.1599, 0.1445, 0.9425], ["N", 0.1869, 0.3654, 0.8552], ["Al", 0.9831, 0.8067, 0.655], ["Ta", 0.1553, 0.6619, 0.6609], ["Ta", 0.1616, 0.0135, 0.8796], ["Al", 0.5439, 0.7805, 0.8812], ["Al", 0.8449, 0.5902, 0.7025], ["O", 0.5591, 0.6263, 0.7296], ["O", 0.3242, 0.9941, 0.8138], ["O", 0.5169, 0.8518, 0.9118], ["Ta", 0.6378, 0.9795, 0.9387], ["Al", 0.8161, 0.9248, 0.8457], ["Al", 0.4512, 0.3721, 0.7646], ["O", 0.817, 0.1908, 0.6348], ["Ta", 0.982, 0.552, 0.8128], ["O", 0.604, 0.003, 0.6784], ["O", 0.6248, 0.7481, 0.7766], ["N", 0.5057, 0.4645, 0.6345], ["Ta", 0.8562, 0.5132, 0.9387], ["O", 0.0173, 0.9995, 0.9641], ["N", 0.331, 0.1752, 0.8604], ["O", 0.3831, 0.4521, 0.6855], ["O", 0.3184, 0.1492, 0.9598], ["O", 0.6543, 0.2485, 0.7714], ["Al", 0.4834, 0.858, 0.6542], ["N", 0.1598, 0.8384, 0.641], ["O", 0.3427, 0.0291, 0.9079], ["O", 0.5958, 0.1571, 0.8693], ["N", 0.5079, 0.0183, 0.9591], ["O", 0.2068, 0.669, 0.8257], ["Al", 0.9621, 0.404, 0.7102], ["Al", 0.3308, 0.4879, 0.9455], ["O", 0.8219, 0.6798, 0.6352], ["O", 0.019, 0.504, 0.6344], ["Ta", 0.0275, 0.8893, 0.733], ["O", 0.0541, 0.3549, 0.7332], ["O", 0.6733, 0.514, 0.6857], ["Al", 0.7772, 0.9257, 0.7791], ["N", 0.452, 0.9531, 0.7372], ["O", 0.9776, 0.4523, 0.9598], ["O", 0.7193, 0.3852, 0.6355], ["Al", 0.4602, 0.6379, 0.7586], ["O", 0.8312, 0.7068, 0.7235], ["O", 0.613, 0.8401, 0.6366], ["Ta", 0.9911, 0.3675, 0.8808], ["Al", 0.6498, 0.3766, 0.7931], ["N", 0.3391, 0.4474, 0.7689], ["Al", 0.7191, 0.6764, 0.7535], ["N", 0.6845, 0.3782, 0.9576], ["O", 0.8654, 0.0158, 0.8129], ["O", 0.3155, 0.688, 0.6364], ["O", 0.45, 0.982, 0.6348], ["O", 0.0339, 0.2996, 0.913], ["O", 0.6716, 0.9288, 0.8608], ["Al", 0.7849, 0.1169, 0.6711], ["O", 0.7487, 0.1033, 0.9097], ["O", 0.0268, 0.6887, 0.9191], ["O", 0.3324, 0.7935, 0.6831], ["Al", 0.6786, 0.5172, 0.6484], ["Ta", 0.3295, 0.3405, 0.6535], ["Al", 0.9887, 0.3025, 0.9481], ["Al", 0.6609, 0.3458, 0.7381], ["O", 0.905, 0.0821, 0.6839], ["N", 0.1298, 0.7915, 0.7355], ["O", 0.3355, 0.1668, 0.6344], ["O", 0.0128, 0.898, 0.6888], ["O", 0.0351, 0.5163, 0.7788], ["N", 0.1541, 0.8458, 0.8644], ["Ta", 0.3392, 0.3604, 0.8781], ["Al", 0.4648, 0.1691, 0.8858], ["O", 0.3244, 0.6242, 0.9608], ["O", 0.6611, 0.7227, 0.8924], ["O", 0.843, 0.4568, 0.7229], ["N", 0.654, 0.4886, 0.764], ["O", 0.788, 0.4688, 0.8159], ["Ta", 0.7026, 0.6035, 0.8745], ["Al", 0.8587, 0.3604, 0.6471], ["O", 0.889, 0.1904, 0.8591], ["O", 0.0646, 0.311, 0.7963], ["O", 0.8597, 0.3026, 0.6812], ["O", 0.1872, 0.3461, 0.6343], ["Al", 0.0324, 0.8175, 0.9427], ["N", 0.2992, 0.649, 0.7519], ["Al", 0.2174, 0.8344, 0.8274], ["O", 0.6524, 0.1933, 0.7207], ["Al", 0.5153, 0.0528, 0.7033], ["O", 0.9897, 0.4365, 0.8402], ["O", 0.1788, 0.1591, 0.8128], ["O", 0.4164, 0.6605, 0.86], ["Al", 0.0351, 0.0553, 0.6742], ["O", 0.8389, 0.1578, 0.962], ["O", 0.6782, 0.8645, 0.9614], ["Al", 0.3082, 0.1619, 0.7114], ["Al", 0.9663, 0.7989, 0.8452], ["Ta", 0.2917, 0.7845, 0.7272], ["O", 0.4739, 0.3075, 0.907], ["O", 0.1943, 0.872, 0.9609], ["Al", 0.2449, 0.5712, 0.8512], ["O", 0.3796, 0.0728, 0.6871], ["N", 0.0004, 0.9835, 0.8579], ["O", 0.1425, 0.572, 0.8813], ["O", 0.7803, 0.7477, 0.8422], ["Al", 0.3223, 0.015, 0.6513], ["Al", 0.7104, 0.097, 0.8736], ["Al", 0.3512, 0.0051, 0.9442], ["O", 0.2155, 0.1796, 0.6801], ["N", 0.889, 0.6735, 0.9617], ["Al", 0.0639, 0.6778, 0.8844], ["O", 0.11, 0.5458, 0.6925], ["Al", 0.3349, 0.1526, 0.8197], ["Al", 0.5216, 0.4828, 0.7079], ["N", 0.1627, 0.0726, 0.7349], ["O", 0.9, 0.6403, 0.8672], ["O", 0.463, 0.292, 0.7989], ["N", 0.1637, 0.3118, 0.9596]]}, "definitions": "The barrier for holes is the channel's valence edge less the insulator's, and that for electrons is the insulator's conduction edge less the channel's. By our own rule, the glass's valence edge passes over one filled level for every 20 anions, which in oxides usually puts it 0.2 to 0.7 eV under the highest, and with nitrogen can put it further. Its conduction edge passes over up to as many empty levels that are spread over fewer than ten atoms.", "run_times": ["r²SCAN and HSE06 on the channel's crystal (4 atoms): 11 s on 16 vCPUs (Intel Xeon).", "melt, quench and vibrations of the glass with PET-MAD, 6 runs (116 atoms): 1,038 to 3,293 s each on 4 vCPUs (AMD EPYC, Intel Xeon).", "r²SCAN relaxation of the glass in the DFT code, 6 runs (116 atoms): 190 to 523 s each on 16 vCPUs (Intel Xeon).", "levels of the glass in the DFT code, once with HSE06 and twice with dielectric-dependent PBE0, 6 runs (116 atoms): 250 to 415 s each on 16 vCPUs (Intel Xeon).", "melt and quench of the insulator on the channel with PET-MAD, 10 runs (300 atoms): 1,375 to 2,218 s each on 16 vCPUs (AMD EPYC).", "r²SCAN relaxation of the stack in the DFT code, 10 runs (390 atoms): 388 to 850 s each on 16 vCPUs (Intel Xeon)."]}